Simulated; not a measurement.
{"series": "dissociative adsorption, as the site's atoms change (reaction: AsH₃(g) → AsH₂* + H*; crystal: Si; face: (001)-2×1; cover of the other sites: none; site: the two atoms of one dimer)", "what_changes": "the site's atoms", "about": "These values are gathered from the members' own records, and the series may have further members that aren't given here. A pair of members is compared in the methods that have both. The methods disagree on it if two put it in opposite orders, each by more than any stated margin, and it's otherwise too close to tell if one is within that margin. Signs are counted likewise. A percentage is null where the mean size is within the margin. Agreement between methods doesn't show that they're right.", "quantities": [{"quantity": "the barrier from the lowest earlier minimum on the surface to the saddle, in eV", "methods_and_checks": ["Plane-wave PAW DFT on slabs in the DFT code, with no zero-point terms. A learned potential proposed the structures, r²SCAN+rVV10 converged them, and any other method is a single point on those. This sort of step missed our check against measurements. Against 3 measured activation energies of hydrides' and HCl's sticking on Si(001) and Ge(001), with zero-point terms added and the lowest of our mechanisms for each, r²SCAN+rVV10 was off by 0.33 eV on average (98% of their mean size), and too low in each. On the same structures the error was 0.26 eV (77%) in HSE06-D3(BJ), 0.21 eV (62%) in rev-vdW-DF2, 0.19 eV (57%) in RPBE. An apparent activation energy of sticking is only a rough measure of the saddle's energy from the gas. RPBE has no dispersion term, so can put a state that dispersion binds, as it does a large adsorbed molecule, far too high. The methods' agreement is therefore also counted without it."], "members": [{"member": "at the two atoms of one dimer (bare Ge and bare Ge)", "note": "Its own record lists a doubt.", "r²SCAN+rVV10": 0.81, "HSE06-D3(BJ)": 0.93, "rev-vdW-DF2": 0.83, "RPBE": 0.83}, {"member": "at the two atoms of one dimer (bare Si and bare As)", "note": "No path was found."}, {"member": "at the two atoms of one dimer (bare Si and bare C)", "note": "Its own record lists a doubt.", "r²SCAN+rVV10": 0.62, "HSE06-D3(BJ)": 0.65, "rev-vdW-DF2": 0.55, "RPBE": 0.6}, {"member": "at the two atoms of one dimer (bare Si and bare Ga)", "note": "Its own record lists a doubt.", "r²SCAN+rVV10": 0.95, "HSE06-D3(BJ)": 1.06, "rev-vdW-DF2": 0.82, "RPBE": 0.82}, {"member": "at the two atoms of one dimer (bare Si and bare Ge)", "note": "Its own record lists a doubt. Its reaction energy is for the product in which AsH₂ goes to the Ge atom and H to the Si atom, and its other values are for a path on which AsH₂ goes to the Si atom and H to the Ge atom.", "r²SCAN+rVV10": 0.72, "HSE06-D3(BJ)": 0.82, "rev-vdW-DF2": 0.72, "RPBE": 0.7}, {"member": "at the two atoms of one dimer (bare Si and bare P)", "note": "Its own record lists a doubt. The program warned of one of its states in HSE06-D3(BJ).", "r²SCAN+rVV10": 0.95, "HSE06-D3(BJ)": 1.06, "rev-vdW-DF2": 0.83, "RPBE": 0.86}, {"member": "at the two atoms of one dimer (bare Si and bare Sb)", "note": "Its own record lists a doubt. Its reaction energy is for the product in which AsH₂ goes to the Sb atom and H to the Si atom, and its other values are for a path on which AsH₂ goes to the Si atom and H to the Sb atom. The program warned of one of its states in HSE06-D3(BJ).", "r²SCAN+rVV10": 1.22, "HSE06-D3(BJ)": 1.36, "rev-vdW-DF2": 1.09, "RPBE": 1.11}, {"member": "at the two atoms of one dimer (bare Si and bare Si)", "r²SCAN+rVV10": 0.58, "HSE06-D3(BJ)": 0.65, "rev-vdW-DF2": 0.56, "RPBE": 0.53}, {"member": "at the two atoms of one dimer (bare Si and bare Sn)", "note": "Its own record lists a doubt. Its reaction energy is for the product in which AsH₂ goes to the Sn atom and H to the Si atom, and its other values are for a path on which AsH₂ goes to the Si atom and H to the Sn atom.", "r²SCAN+rVV10": 0.92, "HSE06-D3(BJ)": 1.07, "rev-vdW-DF2": 0.92, "RPBE": 0.89}], "agreement": {"margin": 0.03, "all methods but RPBE": {"on_each_member's_sign": {"agree": 8, "disagree": 0}, "on_each_pair's_order": {"agree": 22, "disagree": 0, "too_close_to_tell": 6}}, "all methods": {"on_each_member's_sign": {"agree": 8, "disagree": 0}, "on_each_pair's_order": {"agree": 22, "disagree": 0, "too_close_to_tell": 6}}, "HSE06-D3(BJ) against r²SCAN+rVV10": {"on_each_member's_sign": {"agree": 8, "disagree": 0}, "on_each_pair's_order": {"agree": 24, "disagree": 0, "too_close_to_tell": 4}, "mean_difference": 0.104, "mean_absolute_difference_as_percent_of_the_mean_size": 12.3, "mean_absolute_difference_in_changes_between_members_as_percent_of_their_mean_size": 18.0}, "rev-vdW-DF2 against r²SCAN+rVV10": {"on_each_member's_sign": {"agree": 8, "disagree": 0}, "on_each_pair's_order": {"agree": 22, "disagree": 0, "too_close_to_tell": 6}, "mean_difference": -0.0562, "mean_absolute_difference_as_percent_of_the_mean_size": 7.2, "mean_absolute_difference_in_changes_between_members_as_percent_of_their_mean_size": 30.4}, "RPBE against r²SCAN+rVV10": {"on_each_member's_sign": {"agree": 8, "disagree": 0}, "on_each_pair's_order": {"agree": 23, "disagree": 0, "too_close_to_tell": 5}, "mean_difference": -0.0537, "mean_absolute_difference_as_percent_of_the_mean_size": 6.9, "mean_absolute_difference_in_changes_between_members_as_percent_of_their_mean_size": 25.0}}}, {"quantity": "the largest rise on the whole way from the reactants to the products, any desorption included, in eV", "methods_and_checks": ["Plane-wave PAW DFT on slabs in the DFT code, with no zero-point terms. A learned potential proposed the structures, r²SCAN+rVV10 converged them, and any other method is a single point on those. This sort of step missed our check against measurements. Against 3 measured activation energies of hydrides' and HCl's sticking on Si(001) and Ge(001), with zero-point terms added and the lowest of our mechanisms for each, r²SCAN+rVV10 was off by 0.33 eV on average (98% of their mean size), and too low in each. On the same structures the error was 0.26 eV (77%) in HSE06-D3(BJ), 0.21 eV (62%) in rev-vdW-DF2, 0.19 eV (57%) in RPBE. An apparent activation energy of sticking is only a rough measure of the saddle's energy from the gas. RPBE has no dispersion term, so can put a state that dispersion binds, as it does a large adsorbed molecule, far too high. The methods' agreement is therefore also counted without it."], "members": [{"member": "at the two atoms of one dimer (bare Ge and bare Ge)", "note": "Its own record lists a doubt.", "r²SCAN+rVV10": 0.81, "HSE06-D3(BJ)": 0.93, "rev-vdW-DF2": 0.83, "RPBE": 0.83}, {"member": "at the two atoms of one dimer (bare Si and bare As)", "note": "No path was found."}, {"member": "at the two atoms of one dimer (bare Si and bare C)", "note": "Its own record lists a doubt.", "r²SCAN+rVV10": 0.62, "HSE06-D3(BJ)": 0.65, "rev-vdW-DF2": 0.55, "RPBE": 0.6}, {"member": "at the two atoms of one dimer (bare Si and bare Ga)", "note": "Its own record lists a doubt.", "r²SCAN+rVV10": 0.95, "HSE06-D3(BJ)": 1.06, "rev-vdW-DF2": 0.82, "RPBE": 0.82}, {"member": "at the two atoms of one dimer (bare Si and bare Ge)", "note": "Its own record lists a doubt. Its reaction energy is for the product in which AsH₂ goes to the Ge atom and H to the Si atom, and its other values are for a path on which AsH₂ goes to the Si atom and H to the Ge atom.", "r²SCAN+rVV10": 0.72, "HSE06-D3(BJ)": 0.82, "rev-vdW-DF2": 0.72, "RPBE": 0.7}, {"member": "at the two atoms of one dimer (bare Si and bare P)", "note": "Its own record lists a doubt. The program warned of one of its states in HSE06-D3(BJ).", "r²SCAN+rVV10": 0.95, "HSE06-D3(BJ)": 1.06, "rev-vdW-DF2": 0.83, "RPBE": 0.86}, {"member": "at the two atoms of one dimer (bare Si and bare Sb)", "note": "Its own record lists a doubt. Its reaction energy is for the product in which AsH₂ goes to the Sb atom and H to the Si atom, and its other values are for a path on which AsH₂ goes to the Si atom and H to the Sb atom. The program warned of one of its states in HSE06-D3(BJ).", "r²SCAN+rVV10": 1.22, "HSE06-D3(BJ)": 1.36, "rev-vdW-DF2": 1.09, "RPBE": 1.11}, {"member": "at the two atoms of one dimer (bare Si and bare Si)", "r²SCAN+rVV10": 0.58, "HSE06-D3(BJ)": 0.65, "rev-vdW-DF2": 0.56, "RPBE": 0.53}, {"member": "at the two atoms of one dimer (bare Si and bare Sn)", "note": "Its own record lists a doubt. Its reaction energy is for the product in which AsH₂ goes to the Sn atom and H to the Si atom, and its other values are for a path on which AsH₂ goes to the Si atom and H to the Sn atom.", "r²SCAN+rVV10": 0.92, "HSE06-D3(BJ)": 1.07, "rev-vdW-DF2": 0.92, "RPBE": 0.89}], "agreement": {"margin": 0.03, "all methods but RPBE": {"on_each_member's_sign": {"agree": 8, "disagree": 0}, "on_each_pair's_order": {"agree": 22, "disagree": 0, "too_close_to_tell": 6}}, "all methods": {"on_each_member's_sign": {"agree": 8, "disagree": 0}, "on_each_pair's_order": {"agree": 22, "disagree": 0, "too_close_to_tell": 6}}, "HSE06-D3(BJ) against r²SCAN+rVV10": {"on_each_member's_sign": {"agree": 8, "disagree": 0}, "on_each_pair's_order": {"agree": 24, "disagree": 0, "too_close_to_tell": 4}, "mean_difference": 0.104, "mean_absolute_difference_as_percent_of_the_mean_size": 12.3, "mean_absolute_difference_in_changes_between_members_as_percent_of_their_mean_size": 18.0}, "rev-vdW-DF2 against r²SCAN+rVV10": {"on_each_member's_sign": {"agree": 8, "disagree": 0}, "on_each_pair's_order": {"agree": 22, "disagree": 0, "too_close_to_tell": 6}, "mean_difference": -0.0562, "mean_absolute_difference_as_percent_of_the_mean_size": 7.2, "mean_absolute_difference_in_changes_between_members_as_percent_of_their_mean_size": 30.4}, "RPBE against r²SCAN+rVV10": {"on_each_member's_sign": {"agree": 8, "disagree": 0}, "on_each_pair's_order": {"agree": 23, "disagree": 0, "too_close_to_tell": 5}, "mean_difference": -0.0537, "mean_absolute_difference_as_percent_of_the_mean_size": 6.9, "mean_absolute_difference_in_changes_between_members_as_percent_of_their_mean_size": 25.0}}}, {"quantity": "the saddle's energy from the gas, in eV", "methods_and_checks": ["Plane-wave PAW DFT on slabs in the DFT code, with no zero-point terms. A learned potential proposed the structures, r²SCAN+rVV10 converged them, and any other method is a single point on those. This sort of step missed our check against measurements. Against 3 measured activation energies of hydrides' and HCl's sticking on Si(001) and Ge(001), with zero-point terms added and the lowest of our mechanisms for each, r²SCAN+rVV10 was off by 0.33 eV on average (98% of their mean size), and too low in each. On the same structures the error was 0.26 eV (77%) in HSE06-D3(BJ), 0.21 eV (62%) in rev-vdW-DF2, 0.19 eV (57%) in RPBE. An apparent activation energy of sticking is only a rough measure of the saddle's energy from the gas. RPBE has no dispersion term, so can put a state that dispersion binds, as it does a large adsorbed molecule, far too high. The methods' agreement is therefore also counted without it."], "members": [{"member": "at the two atoms of one dimer (bare Ge and bare Ge)", "note": "Its own record lists a doubt.", "r²SCAN+rVV10": -0.17, "HSE06-D3(BJ)": -0.24, "rev-vdW-DF2": 0.01, "RPBE": 0.45}, {"member": "at the two atoms of one dimer (bare Si and bare As)", "note": "No path was found."}, {"member": "at the two atoms of one dimer (bare Si and bare C)", "note": "Its own record lists a doubt.", "r²SCAN+rVV10": -0.11, "HSE06-D3(BJ)": -0.27, "rev-vdW-DF2": -0.01, "RPBE": 0.41}, {"member": "at the two atoms of one dimer (bare Si and bare Ga)", "note": "Its own record lists a doubt.", "r²SCAN+rVV10": 0.03, "HSE06-D3(BJ)": -0.03, "rev-vdW-DF2": 0.06, "RPBE": 0.44}, {"member": "at the two atoms of one dimer (bare Si and bare Ge)", "note": "Its own record lists a doubt. Its reaction energy is for the product in which AsH₂ goes to the Ge atom and H to the Si atom, and its other values are for a path on which AsH₂ goes to the Si atom and H to the Ge atom.", "r²SCAN+rVV10": -0.36, "HSE06-D3(BJ)": -0.43, "rev-vdW-DF2": -0.19, "RPBE": 0.23}, {"member": "at the two atoms of one dimer (bare Si and bare P)", "note": "Its own record lists a doubt. The program warned of one of its states in HSE06-D3(BJ).", "r²SCAN+rVV10": 0.02, "HSE06-D3(BJ)": -0.06, "rev-vdW-DF2": 0.04, "RPBE": 0.48}, {"member": "at the two atoms of one dimer (bare Si and bare Sb)", "note": "Its own record lists a doubt. Its reaction energy is for the product in which AsH₂ goes to the Sb atom and H to the Si atom, and its other values are for a path on which AsH₂ goes to the Si atom and H to the Sb atom. The program warned of one of its states in HSE06-D3(BJ).", "r²SCAN+rVV10": 0.28, "HSE06-D3(BJ)": 0.2, "rev-vdW-DF2": 0.3, "RPBE": 0.75}, {"member": "at the two atoms of one dimer (bare Si and bare Si)", "r²SCAN+rVV10": -0.43, "HSE06-D3(BJ)": -0.55, "rev-vdW-DF2": -0.3, "RPBE": 0.1}, {"member": "at the two atoms of one dimer (bare Si and bare Sn)", "note": "Its own record lists a doubt. Its reaction energy is for the product in which AsH₂ goes to the Sn atom and H to the Si atom, and its other values are for a path on which AsH₂ goes to the Si atom and H to the Sn atom.", "r²SCAN+rVV10": -0.23, "HSE06-D3(BJ)": -0.25, "rev-vdW-DF2": -0.05, "RPBE": 0.38}], "agreement": {"margin": 0.03, "all methods but RPBE": {"on_each_member's_sign": {"agree": 4, "disagree": 1, "too_close_to_tell": 3}, "on_each_pair's_order": {"agree": 23, "disagree": 0, "too_close_to_tell": 5}}, "all methods": {"on_each_member's_sign": {"agree": 1, "disagree": 6, "too_close_to_tell": 1}, "on_each_pair's_order": {"agree": 21, "disagree": 1, "too_close_to_tell": 6}}, "HSE06-D3(BJ) against r²SCAN+rVV10": {"on_each_member's_sign": {"agree": 6, "disagree": 0, "too_close_to_tell": 2}, "on_each_pair's_order": {"agree": 24, "disagree": 0, "too_close_to_tell": 4}, "mean_difference": -0.0825, "mean_absolute_difference_as_percent_of_the_mean_size": 40.5, "mean_absolute_difference_in_changes_between_members_as_percent_of_their_mean_size": 17.1}, "rev-vdW-DF2 against r²SCAN+rVV10": {"on_each_member's_sign": {"agree": 4, "disagree": 0, "too_close_to_tell": 4}, "on_each_pair's_order": {"agree": 25, "disagree": 0, "too_close_to_tell": 3}, "mean_difference": 0.104, "mean_absolute_difference_as_percent_of_the_mean_size": 50.9, "mean_absolute_difference_in_changes_between_members_as_percent_of_their_mean_size": 30.7}, "RPBE against r²SCAN+rVV10": {"on_each_member's_sign": {"agree": 1, "disagree": 5, "too_close_to_tell": 2}, "on_each_pair's_order": {"agree": 22, "disagree": 1, "too_close_to_tell": 5}, "mean_difference": 0.526, "mean_absolute_difference_as_percent_of_the_mean_size": 258.3, "mean_absolute_difference_in_changes_between_members_as_percent_of_their_mean_size": 33.5}}}, {"quantity": "the adsorption energy, in eV", "methods_and_checks": ["Plane-wave PAW DFT on slabs in the DFT code, with no zero-point terms. A learned potential proposed the structures, r²SCAN+rVV10 converged them, and any other method is a single point on those. This sort of step missed our check against measurements. Against 3 measured activation energies of hydrides' and HCl's sticking on Si(001) and Ge(001), with zero-point terms added and the lowest of our mechanisms for each, r²SCAN+rVV10 was off by 0.33 eV on average (98% of their mean size), and too low in each. On the same structures the error was 0.26 eV (77%) in HSE06-D3(BJ), 0.21 eV (62%) in rev-vdW-DF2, 0.19 eV (57%) in RPBE. An apparent activation energy of sticking is only a rough measure of the saddle's energy from the gas. RPBE has no dispersion term, so can put a state that dispersion binds, as it does a large adsorbed molecule, far too high. The methods' agreement is therefore also counted without it."], "members": [{"member": "at the two atoms of one dimer (bare Ge and bare Ge)", "note": "Its own record lists a doubt.", "r²SCAN+rVV10": -0.98, "HSE06-D3(BJ)": -1.17, "rev-vdW-DF2": -0.81, "RPBE": -0.38}, {"member": "at the two atoms of one dimer (bare Si and bare As)", "note": "Its own record lists a doubt.", "r²SCAN+rVV10": -1.03, "HSE06-D3(BJ)": -1.22, "rev-vdW-DF2": -0.87, "RPBE": -0.44}, {"member": "at the two atoms of one dimer (bare Si and bare C)", "note": "Its own record lists a doubt.", "r²SCAN+rVV10": -0.73, "HSE06-D3(BJ)": -0.93, "rev-vdW-DF2": -0.55, "RPBE": -0.19}, {"member": "at the two atoms of one dimer (bare Si and bare Ga)", "note": "Its own record lists a doubt.", "r²SCAN+rVV10": -0.92, "HSE06-D3(BJ)": -1.09, "rev-vdW-DF2": -0.77, "RPBE": -0.37}, {"member": "at the two atoms of one dimer (bare Si and bare Ge)", "note": "Its own record lists a doubt. Its reaction energy is for the product in which AsH₂ goes to the Ge atom and H to the Si atom, and its other values are for a path on which AsH₂ goes to the Si atom and H to the Ge atom.", "r²SCAN+rVV10": -1.08, "HSE06-D3(BJ)": -1.26, "rev-vdW-DF2": -0.91, "RPBE": -0.47}, {"member": "at the two atoms of one dimer (bare Si and bare P)", "note": "Its own record lists a doubt.", "r²SCAN+rVV10": -0.92, "HSE06-D3(BJ)": -1.12, "rev-vdW-DF2": -0.79, "RPBE": -0.38}, {"member": "at the two atoms of one dimer (bare Si and bare Sb)", "note": "Its own record lists a doubt. Its reaction energy is for the product in which AsH₂ goes to the Sb atom and H to the Si atom, and its other values are for a path on which AsH₂ goes to the Si atom and H to the Sb atom.", "r²SCAN+rVV10": -0.94, "HSE06-D3(BJ)": -1.16, "rev-vdW-DF2": -0.79, "RPBE": -0.35}, {"member": "at the two atoms of one dimer (bare Si and bare Si)", "r²SCAN+rVV10": -1.01, "HSE06-D3(BJ)": -1.2, "rev-vdW-DF2": -0.85, "RPBE": -0.43}, {"member": "at the two atoms of one dimer (bare Si and bare Sn)", "note": "Its own record lists a doubt. Its reaction energy is for the product in which AsH₂ goes to the Sn atom and H to the Si atom, and its other values are for a path on which AsH₂ goes to the Si atom and H to the Sn atom.", "r²SCAN+rVV10": -1.15, "HSE06-D3(BJ)": -1.32, "rev-vdW-DF2": -0.97, "RPBE": -0.51}], "agreement": {"margin": 0.03, "all methods but RPBE": {"on_each_member's_sign": {"agree": 9, "disagree": 0}, "on_each_pair's_order": {"agree": 29, "disagree": 0, "too_close_to_tell": 7}}, "all methods": {"on_each_member's_sign": {"agree": 9, "disagree": 0}, "on_each_pair's_order": {"agree": 27, "disagree": 0, "too_close_to_tell": 9}}, "HSE06-D3(BJ) against r²SCAN+rVV10": {"on_each_member's_sign": {"agree": 9, "disagree": 0}, "on_each_pair's_order": {"agree": 30, "disagree": 0, "too_close_to_tell": 6}, "mean_difference": -0.19, "mean_absolute_difference_as_percent_of_the_mean_size": 19.5, "mean_absolute_difference_in_changes_between_members_as_percent_of_their_mean_size": 13.5}, "rev-vdW-DF2 against r²SCAN+rVV10": {"on_each_member's_sign": {"agree": 9, "disagree": 0}, "on_each_pair's_order": {"agree": 29, "disagree": 0, "too_close_to_tell": 7}, "mean_difference": 0.161, "mean_absolute_difference_as_percent_of_the_mean_size": 16.6, "mean_absolute_difference_in_changes_between_members_as_percent_of_their_mean_size": 13.9}, "RPBE against r²SCAN+rVV10": {"on_each_member's_sign": {"agree": 9, "disagree": 0}, "on_each_pair's_order": {"agree": 27, "disagree": 0, "too_close_to_tell": 9}, "mean_difference": 0.582, "mean_absolute_difference_as_percent_of_the_mean_size": 59.8, "mean_absolute_difference_in_changes_between_members_as_percent_of_their_mean_size": 29.4}}}, {"quantity": "the reaction energy, in eV", "methods_and_checks": ["Plane-wave PAW DFT on slabs in the DFT code, with no zero-point terms. A learned potential proposed the structures, r²SCAN+rVV10 converged them, and any other method is a single point on those. This sort of step missed our check against measurements. Against 3 measured activation energies of hydrides' and HCl's sticking on Si(001) and Ge(001), with zero-point terms added and the lowest of our mechanisms for each, r²SCAN+rVV10 was off by 0.33 eV on average (98% of their mean size), and too low in each. On the same structures the error was 0.26 eV (77%) in HSE06-D3(BJ), 0.21 eV (62%) in rev-vdW-DF2, 0.19 eV (57%) in RPBE. An apparent activation energy of sticking is only a rough measure of the saddle's energy from the gas. RPBE has no dispersion term, so can put a state that dispersion binds, as it does a large adsorbed molecule, far too high. The methods' agreement is therefore also counted without it."], "members": [{"member": "at the two atoms of one dimer (bare Ge and bare Ge)", "note": "Its own record lists a doubt.", "r²SCAN+rVV10": -1.85, "HSE06-D3(BJ)": -1.95, "rev-vdW-DF2": -1.54, "RPBE": -1.1}, {"member": "at the two atoms of one dimer (bare Si and bare As)", "note": "Its own record lists a doubt. The program warned of one of its states in HSE06-D3(BJ).", "r²SCAN+rVV10": -1.36, "HSE06-D3(BJ)": -1.48, "rev-vdW-DF2": -1.3, "RPBE": -0.81}, {"member": "at the two atoms of one dimer (bare Si and bare C)", "note": "Its own record lists a doubt.", "r²SCAN+rVV10": -2.65, "HSE06-D3(BJ)": -2.83, "rev-vdW-DF2": -2.43, "RPBE": -2.06}, {"member": "at the two atoms of one dimer (bare Si and bare Ga)", "note": "Its own record lists a doubt.", "r²SCAN+rVV10": -1.74, "HSE06-D3(BJ)": -1.81, "rev-vdW-DF2": -1.59, "RPBE": -1.22}, {"member": "at the two atoms of one dimer (bare Si and bare Ge)", "note": "Its own record lists a doubt. Its reaction energy is for the product in which AsH₂ goes to the Ge atom and H to the Si atom, and its other values are for a path on which AsH₂ goes to the Si atom and H to the Ge atom.", "r²SCAN+rVV10": -2.15, "HSE06-D3(BJ)": -2.21, "rev-vdW-DF2": -1.87, "RPBE": -1.49}, {"member": "at the two atoms of one dimer (bare Si and bare P)", "note": "Its own record lists a doubt. The program warned of one of its states in HSE06-D3(BJ).", "r²SCAN+rVV10": -1.62, "HSE06-D3(BJ)": -1.74, "rev-vdW-DF2": -1.54, "RPBE": -1.13}, {"member": "at the two atoms of one dimer (bare Si and bare Sb)", "note": "Its own record lists a doubt. Its reaction energy is for the product in which AsH₂ goes to the Sb atom and H to the Si atom, and its other values are for a path on which AsH₂ goes to the Si atom and H to the Sb atom.", "r²SCAN+rVV10": -0.99, "HSE06-D3(BJ)": -1.12, "rev-vdW-DF2": -0.86, "RPBE": -0.47}, {"member": "at the two atoms of one dimer (bare Si and bare Si)", "r²SCAN+rVV10": -2.53, "HSE06-D3(BJ)": -2.6, "rev-vdW-DF2": -2.29, "RPBE": -1.87}, {"member": "at the two atoms of one dimer (bare Si and bare Sn)", "note": "Its own record lists a doubt. Its reaction energy is for the product in which AsH₂ goes to the Sn atom and H to the Si atom, and its other values are for a path on which AsH₂ goes to the Si atom and H to the Sn atom.", "r²SCAN+rVV10": -1.94, "HSE06-D3(BJ)": -1.98, "rev-vdW-DF2": -1.65, "RPBE": -1.31}], "agreement": {"margin": 0.03, "all methods but RPBE": {"on_each_member's_sign": {"agree": 9, "disagree": 0}, "on_each_pair's_order": {"agree": 33, "disagree": 1, "too_close_to_tell": 2}}, "all methods": {"on_each_member's_sign": {"agree": 9, "disagree": 0}, "on_each_pair's_order": {"agree": 33, "disagree": 1, "too_close_to_tell": 2}}, "HSE06-D3(BJ) against r²SCAN+rVV10": {"on_each_member's_sign": {"agree": 9, "disagree": 0}, "on_each_pair's_order": {"agree": 35, "disagree": 0, "too_close_to_tell": 1}, "mean_difference": -0.0989, "mean_absolute_difference_as_percent_of_the_mean_size": 5.3, "mean_absolute_difference_in_changes_between_members_as_percent_of_their_mean_size": 8.1}, "rev-vdW-DF2 against r²SCAN+rVV10": {"on_each_member's_sign": {"agree": 9, "disagree": 0}, "on_each_pair's_order": {"agree": 34, "disagree": 1, "too_close_to_tell": 1}, "mean_difference": 0.196, "mean_absolute_difference_as_percent_of_the_mean_size": 10.5, "mean_absolute_difference_in_changes_between_members_as_percent_of_their_mean_size": 17.7}, "RPBE against r²SCAN+rVV10": {"on_each_member's_sign": {"agree": 9, "disagree": 0}, "on_each_pair's_order": {"agree": 34, "disagree": 1, "too_close_to_tell": 1}, "mean_difference": 0.597, "mean_absolute_difference_as_percent_of_the_mean_size": 31.9, "mean_absolute_difference_in_changes_between_members_as_percent_of_their_mean_size": 16.0}}}]}